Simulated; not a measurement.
{"formula": "Sr7Mn7O20", "space_group": "P2/m", "property": "magnetic ground state among collinear orders", "method": {"name": "r²SCAN+U (U = 1.7 eV on Mn)", "program": "dft", "known_error": "On oxides and halides with a U in our tests, it told rightly whether a magnet has a net moment or is an antiferromagnet in 158 of 184, missed measured ordered moments by 0.3 μB on average, and gave an order to 10 of 11 that really have none. Its competing phases and elements may have used any of our builds. Put on one zero, their energies agreed within 0.13 meV per atom in nine of ten, but about one magnetic run in fifty ended in another state."}, "notes": ["The moments are spins alone, and a site's is that within a sphere whose radius is about 0.4 of its atom's shortest bond.", "A label such as Mn1 counts that element's sites, in the structure's order.", "In our tests on oxides, the gap in r²SCAN with a U missed measured ones by 0.5 eV on average, and was about as often too wide as too narrow."], "caution": "Some of these results are doubtful; see the notes after them.", "structure": {"cell": {"a": 8.52, "b": 3.798, "c": 12.201, "beta": 98.78}, "sites": [["Sr", "1a", 0, 0, 0], ["Sr", "2m", 0.1449, 0, 0.7164], ["Sr", "2m", 0.2668, 0, 0.4222], ["Sr", "2m", 0.4263, 0, 0.1415], ["Mn", "1f", 0, 0.5, 0.5], ["Mn", "2n", 0.1405, 0.5, 0.2133], ["Mn", "2n", 0.2865, 0.5, 0.9291], ["Mn", "2n", 0.4289, 0.5, 0.6443], ["O", "1c", 0, 0, 0.5], ["O", "1e", 0.5, 0.5, 0], ["O", "2m", 0.1391, 0, 0.2157], ["O", "2m", 0.2854, 0, 0.9309], ["O", "2m", 0.4386, 0, 0.624], ["O", "2n", 0.0543, 0.5, 0.3543], ["O", "2n", 0.0703, 0.5, 0.862], ["O", "2n", 0.2202, 0.5, 0.0796], ["O", "2n", 0.2219, 0.5, 0.5595], ["O", "2n", 0.3513, 0.5, 0.2976], ["O", "2n", 0.355, 0.5, 0.7891]], "relaxed_in": "r²SCAN+U (U = 1.7 eV on Mn)", "starting_structure": "a calculated one from the Materials Project"}, "values": {"magnetic_order": "antiferromagnetic", "kind_of_order_is_decided_in_this_method": true, "net_moment_μB_per_formula_unit": 0.0, "site_moments_μB": {"Mn1": [2.54, -2.54], "Mn2": [2.54, -2.54], "Mn3": [2.7, -2.7], "Mn4": [3.09, -3.09]}, "list_of_orders": [{"order": "the ground state's order (spins opposed in all of the Mn2–Mn3 pairs at 3.81 Å, all of the Mn3–Mn3 pairs at 3.81 Å, all of the Mn1–Mn1 pairs at 3.81 Å, none of the Mn3–Mn4 pairs at 3.82 Å, all of the Mn1–Mn4 pairs at 3.82 Å and none of the Mn2–Mn3 pairs at 3.85 Å)", "energy_meV_per_magnetic_atom": -25}, {"order": "spins opposed in all of the Mn2–Mn3 pairs at 3.81 Å, all of the Mn3–Mn3 pairs at 3.81 Å, all of the Mn1–Mn1 pairs at 3.81 Å, none of the Mn3–Mn4 pairs at 3.82 Å, none of the Mn1–Mn4 pairs at 3.82 Å and none of the Mn2–Mn3 pairs at 3.85 Å", "energy_meV_per_magnetic_atom": -23}, {"order": "spins opposed in all of the Mn2–Mn3 pairs at 3.81 Å, 2/3 of the Mn3–Mn3 pairs at 3.81 Å, all of the Mn1–Mn1 pairs at 3.81 Å, none of the Mn3–Mn4 pairs at 3.82 Å, all of the Mn1–Mn4 pairs at 3.82 Å and none of the Mn2–Mn3 pairs at 3.85 Å", "energy_meV_per_magnetic_atom": -22}, {"order": "parallel spins", "energy_meV_per_magnetic_atom": 0}, {"order": "spins opposed in all of the Mn2–Mn3 pairs at 3.81 Å, all of the Mn3–Mn3 pairs at 3.81 Å, all of the Mn1–Mn1 pairs at 3.81 Å, all of the Mn3–Mn4 pairs at 3.82 Å, all of the Mn1–Mn4 pairs at 3.82 Å and all of the Mn2–Mn3 pairs at 3.85 Å", "energy_meV_per_magnetic_atom": 41}]}, "ground_state": {"method": "r²SCAN+U", "program": "dft", "energy_above_hull_meV_per_atom": 23}, "notes_on_the_results": {"notes": ["By their coarse meshes of k-points, the list's energies can be several meV off.", "Spins are opposed in all of the Mn3–Mn3 pairs at 3.78 Å and in all of the Mn2–Mn3 pairs at 3.79 Å. The pairs that O bridges at over 140° are Mn–O–Mn at 3.80 Å (164 to 180°), all opposed; and Mn–O–Mn at 3.86 Å (172 to 179°), all parallel.", "This is the lowest state found from 55 collinear starts. The list's distances and energies, per Mn, are from rougher runs with fewer k-points, on the structure relaxed from parallel spins. With the two compared states relaxed and with the full k-points, this state lies 35 meV per Mn below parallel spins. The list leaves out further states, from −19.7 up. In the list, the state at 0 is a metal.", "The electrons with a U may settle in several states, and this is the lowest that a search found in this cell."]}}